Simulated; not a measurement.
{"formula": "PtInTe4", "space_group": "C2/m", "property": "electric field gradients and quadrupole couplings", "method": {"name": "r²SCAN+rVV10", "program": "dft", "known_error": "These runs use's own PAW data, which differ from the ground state's."}, "notes": ["The gradients are for atoms at rest. Vzz is the tensor's principal value of largest size. A coupling is the size of eQVzz/h, for the isotope's tabulated quadrupole moment Q (Stone, IAEA, INDC(NDS)-0833, 2021). A site's number counts its element's sites in the structure's order.", "Spin–orbit coupling is left out, which can move the gradients at and beside Pt, In and Te. In our tests it moved some heavy elements' by next to nothing, and Bi's in Bi₂Se₃ by over half.", "We haven't compared a gradient at Pt with measurement, so the known error doesn't cover it."], "caution": "Some of these results are doubtful; see the notes after them.", "structure": {"cell": {"a": 13.05, "b": 4.112, "c": 7.289, "beta": 121.75}, "sites": [["Pt", "2a", 0, 0, 0], ["In", "2d", 0, 0.5, 0.5], ["Te", "4i", 0.1397, 0, 0.8242], ["Te", "4i", 0.37, 0, 0.7336]], "relaxed_in": "r²SCAN+rVV10", "starting_structure": "a calculated one from the Alexandria database"}, "values": {"sites": {"Pt": {"Vzz_1e21_V_per_m2": 3.92, "asymmetry": 0.48, "Vzz_axis": "at 53° to its shortest bond (to Te)"}, "In": {"Vzz_1e21_V_per_m2": 5.7, "asymmetry": 0.37, "isotope": "115In", "quadrupole_coupling_size_MHz": 106, "highest_NQR_line_MHz": 17.5}, "Te1": {"Vzz_1e21_V_per_m2": 24.7, "asymmetry": 0.64}, "Te2": {"Vzz_1e21_V_per_m2": -20.3, "asymmetry": 0.0}}}, "ground_state": {"method": "r²SCAN+rVV10", "program": "dft", "energy_above_hull_meV_per_atom": 70, "magnetic_order": "none"}, "notes_on_the_results": {"notes": ["By Löwdin's projections in the DFT code, Pt's d orbitals hold 8.90 electrons, and dxy + dx²−y² − (dxz + dyz)/2 − dz² is −0.02, with z along the axis of Vzz. These counts move charge from anions to cations, so they compare only between sites with like neighbours, and to about 0.03 electron. A positive imbalance makes Vzz more positive, but uneven p orbitals, which aren't counted, often outweigh it.", "The gradient at Pt is what is left of large parts that cancel.", "At In, Te1 and Te2, a coarser mesh of k-points may change the gradient by up to a quarter, or by 0.04 × 10²¹ V/m² where it is small."]}, "run_times": {"this_property": ["r²SCAN+rVV10 single point with electric field gradients (6 atoms, 2,400 k-points): 54 s on 16 vCPUs (Intel Xeon).", "r²SCAN+rVV10 single point with electric field gradients on a coarser k-mesh as a check (6 atoms, 1,280 k-points): 1.8 min on 4 vCPUs (Intel Xeon).", "r²SCAN+rVV10 single point (6 atoms, 540 k-points): 19 s on 16 vCPUs (Intel Xeon).", "Together these used 26 vCPU-minutes."]}}